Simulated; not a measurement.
{"formula": "Sc0.25Dy0.75AlO3", "space_group": "Pnma", "property": "random alloy", "of": {"alloy": "Sc1-xDyxAlO3", "x": 0.75}, "method": {"name": "r²SCAN on a special quasirandom cell of 120 atoms, at 0 K and without the entropy of mixing; the gap is HSE06's without spin–orbit coupling, self-consistent on one k-point, plus what a dense mesh adds in the end members, and with degenerate band edges averaged", "program": "Our DFT code, and icet 4.0 for the arrangement"}, "notes": ["Real 4f levels can lie within the gap, and absorb light below it.", "In our tests two codes' mixing energies differed by up to 1.3 meV per atom, which here would be 0.03 eV in the interaction parameter.", "Holding 4f in the core leaves false steps in volume: in our tests on insulators it was about 2% too large with Pr or Nd and 1 to 2% too small with Dy to Tm, against about 0.5% too large with La, Y or Lu. So the end members' difference in size, and the mixing energy that comes from it, can be far off where that difference is small.", "The distances are means over each shared site's 8 nearest atoms.", "Dy is calculated as trivalent, with its 4f electrons held in the core, so their moment and levels are left out. Its PAW file is pslibrary's, regenerated with an added f projector that was set by agreement with VASP.", "Holding 4f in the core leaves false steps in formation energy from one lanthanide to the next. In our tests against measurement, and relative to La₂O₃, the sesquioxides in plain r²SCAN are bound too weakly by 0.4 eV for each Pr, 0.25 for Nd and 0.1 for Sm, and too strongly by up to 0.1 for Tb to Er and 0.2 for Tm. Gd's and Lu's, with 4f in the valence, are 0.15 and 0.2 too weak on that scale. The steps are smaller in alloys. A frozen 4f shell overstates the lanthanides' contraction. In our r²SCAN tests against measured cells, insulators' volumes were typically 2% too large with Pr or Nd and 1 to 2% too small with Dy to Tm, against 0.5% too large with Y, La or Lu.", "Coordinates of k are in the reciprocal axes of the conventional cell."], "caution": "Some of these results are doubtful; see the notes after them.", "values": {"band_gap_eV": 6.56, "band_gap_with_spin_orbit_eV": null, "gap_type": null, "bowing_at_this_x_eV": null, "end_members_gaps_in_this_structure_eV": {"ScAlO3": 6.57, "DyAlO3": 7.46}, "mixing_energy_meV_per_atom": 12.9, "interaction_parameter_eV_per_shared_site": 0.344, "formation_energy_eV_per_atom": -3.632, "density_g_per_cm3": 6.95, "volume_Å3_per_atom": 9.95, "volume_above_vegards_law_percent": 0.3, "mean_nearest_neighbour_distances_Å": {"Sc–O": 2.32, "Dy–O": 2.39}}, "structure": {"cell": {"a": 5.306, "b": 7.334, "c": 5.115}, "sites": [[{"Sc": 0.25, "Dy": 0.75}, "4c", 0.058, 0.25, 0.4848], ["Al", "4a", 0, 0, 0], ["O", "4c", 0.4728, 0.25, 0.5939], ["O", "8d", 0.2036, 0.5493, 0.7029]], "relaxed_in": "r²SCAN", "starting_structure": "one between the relaxed ScAlO3 and DyAlO3, both begun in the structure of ScAlO3, which is a measured one from the Crystallography Open Database"}, "ground_state": {"method": "r²SCAN", "program": "our DFT code", "energy_above_hull_meV_per_atom": 29}, "notes_on_the_results": {"notes": ["Those differ slightly, which adds to the error of any difference between the runs, and can by itself fail a check.", "The conduction bottom has only 28% of its weight near k = (0, 0, 0.27), unlike an end member's, so the gap counts as neither direct nor indirect. It may be narrower in a larger cell.", "The gap with spin–orbit coupling isn't given, since our DFT code can't add it with the PAW data that hold the 4f electrons of Dy in the core.", "The bowing has no value, since a band edge is unlike the end members'. Taken as they stand, the gaps would give 3.92 eV.", "That figure is of the gap from Γ to near k = (0, 0, 0.27), which is 6.65 eV in ScAlO3 and 7.51 in DyAlO3.", "Among measured and predicted phases the hull is of Dy3Al5O12 (Ia-3d) and Dy3Sc2Al3O12 (Ia-3d), and lies 16 meV per atom below the end members in this structure, from which the mixing energy is taken.", "The structure is the supercell's average, in ScAlO3's symmetry, and the atoms lie up to 0.15 Å from its sites. A learned potential took the relaxation's first steps, and DFT finished it.", "The formation energy is relative to hcp Dy (taken without spin, though weak 5d moments would lower that metal by about 20 meV per atom in r²SCAN with 4f frozen), hcp Sc (ferromagnetic in r²SCAN, unlike the real metal; the moments lower that metal by about 40 meV per Sc atom), fcc Al and O₂ molecules."], "on_the_method": {"known_error": "In our tests on 19 crystals other than halides to which it gave over 6 eV, HSE06 missed the measured gap, mostly an edge of absorption, by 0.65 eV on average, and was usually too narrow."}}, "run_times": {"this_property": ["Our DFT code, r²SCAN single point, 2 runs (20 atoms): 8 s (216 k-points) and 9 s (72 k-points, spin-polarised) on 4 vCPUs (AMD EPYC).", "Our DFT code, r²SCAN relaxation (20 atoms, 72 k-points, 5 steps): 8 s on 4 vCPUs (AMD EPYC 9R45).", "Our DFT code, r²SCAN single point with band energies, 2 runs (20 atoms, 72 k-points): 10 s (bands at 30 k-points) and 27 s (bands at 91 k-points) on 4 vCPUs (Intel Xeon).", "The learned potential PET-OMat, first guess at the structure, which DFT may not use (20 atoms): 14 s on 4 vCPUs (Intel Xeon).", "Our DFT code, r²SCAN single point, 5 runs (20 atoms): from 11 s (48 k-points) to 26 s (200 k-points) on 4 vCPUs (Intel Xeon), summing to 1.7 min.", "Our DFT code, r²SCAN relaxation, 2 runs (5 steps): 6 s (20 atoms, 54 k-points) and 64 s (120 atoms, 2×2×2 k-mesh) on 16 vCPUs (Intel Xeon).", "Our DFT code, r²SCAN relaxation (20 atoms, 36 k-points, 5 steps): 18 s on 4 vCPUs (Intel Xeon).", "Our DFT code, r²SCAN single point with band energies, 2 runs: 6 s (20 atoms, 54 k-points, bands at 80 k-points) and 24 s (120 atoms, 1 k-point, bands at 8 k-points) on 16 vCPUs (Intel Xeon).", "Our DFT code, r²SCAN single point with band energies (20 atoms, 54 k-points, bands at 12 k-points): 14 s on 4 vCPUs (Intel Xeon).", "The learned potential PET-OMat, relaxations of the shaken end members, with the choice of their supercell (120 atoms): 32 s on 4 vCPUs (Intel Xeon).", "Our DFT code, HSE06 single point with band energies, 2 runs (20 atoms, bands at 9 k-points): 19 s (36 k-points) and 19 s (6 k-points) on 16 vCPUs (Intel Xeon).", "Our DFT code, HSE06 single point with band energies, 2 runs (20 atoms, bands at 9 k-points): 1.9 min (24 k-points) and 4.4 min (6 k-points) on 16 vCPUs (Intel Xeon).", "icet and the learned potential PET-OMat, search for a special quasirandom structure, and its relaxation to start DFT from (120 atoms): 38 s on 4 vCPUs (Intel Xeon).", "Our DFT code, HSE06 single point with unfolded bands (120 atoms, 1 k-point, bands at 8 k-points): 24 min on 16 vCPUs (Intel Xeon).", "Together these used 9.0 vCPU-hours.", "Its runs, timed or not, include those on its pure end members."]}}